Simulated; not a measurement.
{"molecule": "ZrCl3", "what": "How zirconium trichloride ionises, takes up an electron and breaks into ions, in the gas", "formula": "Cl3Zr", "about": "Each species is calculated as one molecule in vacuum, in its lowest form found. Molecules are chosen to fill series, and some have never been made.", "series": ["The ions of MCl3, in the gas", "The ions of ZrCl2X, in the gas", "The ions of ZrX3, in the gas", "The ions of ZrCp₃₋ₙClₙ, in the gas", "The ions of ZrH₃₋ₙClₙ, in the gas", "The ions of ZrMe₃₋ₙClₙ, in the gas", "The ions of ZrF₃₋ₙClₙ, in the gas", "The ions of ZrClₙ, in the gas", "The ions of ZrCl₃₋ₙBrₙ, in the gas", "The ions of ZrCl₃₋ₙIₙ, in the gas", "The ions of ZrCl₃₋ₙ(NH2)ₙ, in the gas", "The ions of ZrCl₃₋ₙ(NMe2)ₙ, in the gas", "The ions of ZrCl₃₋ₙ(NEtMe)ₙ, in the gas", "The ions of ZrCl₃₋ₙ(NEt2)ₙ, in the gas", "The ions of ZrCl₃₋ₙ(OH)ₙ, in the gas", "The ions of ZrCl₃₋ₙ(OMe)ₙ, in the gas", "The ions of ZrCl₃₋ₙ(OEt)ₙ, in the gas", "The ions of ZrCl₃₋ₙ(OiPr)ₙ, in the gas", "The ions of ZrCl₃₋ₙ(OtBu)ₙ, in the gas", "Ions by the loss of Cl from MCl3, in the gas", "Ions by the loss of Cl from ZrCl2X, in the gas", "Ions by the loss of X from ZrCl2X, in the gas", "Ions by the loss of X from ZrX3, in the gas", "Ions by the loss of Cl from ZrCp₃₋ₙClₙ, in the gas", "Ions by the loss of Cl from ZrH₃₋ₙClₙ, in the gas", "Ions by the loss of Cl from ZrF₃₋ₙClₙ, in the gas", "Ions by the loss of Cl from ZrClₙ, in the gas", "Ions by the loss of Cl from ZrCl₃₋ₙBrₙ, in the gas", "Ions by the loss of Cl from ZrCl₃₋ₙ(NH2)ₙ, in the gas", "Ions by the loss of Cl from ZrCl₃₋ₙ(NMe2)ₙ, in the gas", "Ions by the loss of Cl from ZrCl₃₋ₙ(OH)ₙ, in the gas", "Ions by the loss of Cl from ZrCl₃₋ₙ(OMe)ₙ, in the gas"], "method": {"program": "PySCF 2.15.1, with density fitting. Our own code converges most of its orbitals, by direct minimisation, moves the atoms, and does some of its sums in a faster order.", "structures": "Relaxed in ωB97X-D3(BJ) and def2-TZVP (def2-SVP on C and H past 12 atoms), with core potentials beyond Kr, and with diffuse s and p functions for an anion. Differences of its forces gave the harmonic vibrations. Hirshfeld's charges and spins rest on spherical, spin-restricted Hartree–Fock atoms in their ground configurations, with fractional fillings.", "search": "A neutral's shapes, conformers and spins were searched with the learned potential OrbMol-v2, and then with DFT. Each ion was relaxed in its likely spins, first in def2-SVP, from the neutral's structure, from forms that the potential proposed and, with up to 8 atoms, from stretched and bent ones. It's the lowest form that any start reached, even if its bonds changed. Other isomers weren't searched for, and may lie lower.", "energies": "Differences of single points on those structures, with all electrons and scalar relativity (X2C), in x2c-TZVPPall with diffuse s, p and d functions (on H, x2c-TZVPall with a diffuse s). Each electronic state is the lowest found in ωB97X-D3(BJ), and the other methods start from it. Open shells are unrestricted, and so is a singlet where that was found to lower it. The main method is ωB97M-V, whose VV10 term is added after convergence, and B2GP-PLYP is a double hybrid. Each species has the spin that is lowest in ωB97M-V, unless all three other functionals put another lower. PBE0, and r²SCAN more so, tend to spread a hole or an extra electron too widely, which makes such ions too stable. An anion counts only if it holds its electron, in ωB97M-V and at its own structure, since the energy of one that doesn't depends on the basis.", "CCSD(T)": "On BHandHLYP's determinant of the same state, in x2c-QZVPPall with diffuse s to f functions (on H, x2c-TZVPPall with diffuse s and p). The empty orbitals are cut to the natural ones with fillings over about 10⁻⁴, and MP2 adds the rest. The valence is correlated, with the outer core of groups 1 to 12 and the filled d shell of groups 13 and 14. It isn't extrapolated to a complete basis.", "shared_terms": "Every method's value includes the same spin–orbit shift, from two-component X2C with Boettger's screening, in a split-valence basis, with 30% exact and 70% non-collinear Slater exchange, whose spin part is scaled where a transition metal's spin would otherwise change. In tests that scaling itself lowered a state by up to 0.14 eV (2% of an ionisation energy), and which states had it isn't recorded. The shift can also miss much of a degenerate level's lowering, which matters most in small radicals of heavy metals. Adiabatic values and thresholds are for 0 K, with the same unscaled zero-point energies. Vertical ones have none. An affinity is positive where the anion lies below the neutral.", "neutrals_whose_search_was_refined_in_PBE0-D3(BJ)_in_dft": ["ZrCl3", "ZrCl2"]}, "checks_against_measurements": ["On 24 measured vertical ionisation energies of transition metals' compounds (d⁰ and d¹⁰ halides and oxides, metallocenes and two carbonyls), ωB97M-V is off by a mean of 0.22 eV (2.3%), which passes the limit of 5% that was set beforehand, as do its trends. Its mean signed error is -0.7%, and its largest is 0.64 eV. Its differences between related molecules are 32% off, and 27 of the 30 that are clearly not zero have the right sign. The other methods' mean errors are PBE0-D3(BJ) 3.5% on 24, r²SCAN-D4 4.2% on 24, B2GP-PLYP-D3(BJ) 4.2% on 24, CCSD(T) 1.6% on 16.", "On 23 measured adiabatic ionisation energies of transition metals' compounds (small oxides, carbonyls, Cp compounds and three monofluorides), ωB97M-V is off by a mean of 0.22 eV (2.9%), which passes the limit of 5% that was set beforehand, as do its trends. It had no case like this one, so this counts as unchecked.", "On 36 measured adiabatic electron affinities of transition metals' compounds (mostly oxides and carbonyls, with only two halides), ωB97M-V is off by a mean of 0.20 eV (9.8%), which passes the limit of 12% that was set beforehand, as do its trends. It had no case like this one, so this counts as unchecked.", "On 14 measured vertical detachment energies (two thirds of them of metal halides' closed-shell anions), ωB97M-V is off by a mean of 0.13 eV (2.7%), but that is too few to judge. It gave no value for 1 more. Its mean signed error is -2.0%, and its largest is 0.22 eV. Its differences between related molecules are 17% off, and 5 of the 5 that are clearly not zero have the right sign. The other methods' mean errors are PBE0-D3(BJ) 11.1% on 14, r²SCAN-D4 15.0% on 14, B2GP-PLYP-D3(BJ) 5.4% on 14, CCSD(T) 1.2% on 14.", "On 16 measured thresholds of dissociative ionisation (of halomethanes, three hydrides and three carbonyls), ωB97M-V is off by a mean of 0.25 eV (2.1%), which passes the limit of 3% that was set beforehand, as do its trends. It had no case like this one, so this counts as unchecked.", "Vertical affinities and the other thresholds have no check of their own."], "check_of_the_search": "120 of these molecules, of up to 25 atoms, were drawn at random and calculated again from other starts, with twice the search. Of 63 main-group ones, 59 kept their ionisation energies and adiabatic affinity within 0.05 eV (about 0.5% of an ionisation energy), and in 1 a value changed by over 0.2 eV or only one search found the ion. Of 57 with a transition metal, 54 kept their ionisation energies and adiabatic affinity within 0.05 eV (about 0.5% of an ionisation energy), and in none a value changed by over 0.2 eV or only one search found the ion.", "check_in_a_second_code": "Psi4 1.11 repeated ωB97M-V's single points for 56 small molecules drawn at random, from its own first guess and with no search for the electronic state. Of 99 adiabatic ionisation energies and affinities, 88 agree within 0.02 eV (about 0.2% of an ionisation energy, or 1% of an affinity), and 9 differ by over 0.1 eV. In 8 of those Psi4's total energies are the higher, as they would be if it stopped in a higher state. The median difference is 0.3 meV. ", "doubts": ["Some of these results are doubtful; see the notes after them."], "ionisation": {"vertical_ionisation_energy": {"eV": {"ωB97M-V": 8.09, "PBE0-D3(BJ)": 8.06, "r²SCAN-D4": 8.0, "B2GP-PLYP-D3(BJ)": 8.03, "CCSD(T)": 8.08}, "agreement": "They agree on its sign, and span 0.09 eV (1% of ωB97M-V's).", "of_which_eV": {"spin–orbit": 0.0}}, "adiabatic_ionisation_energy": {"eV": {"ωB97M-V": 7.89, "PBE0-D3(BJ)": 7.81, "r²SCAN-D4": 7.77, "B2GP-PLYP-D3(BJ)": 7.83, "CCSD(T)": 7.88}, "agreement": "They agree on its sign, and span 0.12 eV (2% of ωB97M-V's).", "of_which_eV": {"zero-point": 0.02, "spin–orbit": 0.0}}, "the_ion's_relaxation_from_the_neutral's_structure_in_ωB97M-V_eV": -0.22, "the_orbital_that_is_emptied_in_ωB97M-V": {"percent_on": {"Zr 4d": 71, "Zr 5s": 23, "beyond the free atoms' filled and partly filled shells": 5}, "rms_radius_Å": 1.5, "without_that_electron_it_is_a": "singlet"}}, "attachment": {"vertical_electron_affinity": {"eV": {"ωB97M-V": 1.31, "PBE0-D3(BJ)": 1.15, "r²SCAN-D4": 1.06, "B2GP-PLYP-D3(BJ)": 1.27, "CCSD(T)": 1.37}, "agreement": "They agree on its sign, and span 0.31 eV (24% of ωB97M-V's).", "of_which_eV": {"spin–orbit": 0.0}}, "adiabatic_electron_affinity": {"eV": {"ωB97M-V": 1.42, "PBE0-D3(BJ)": 1.29, "r²SCAN-D4": 1.28, "B2GP-PLYP-D3(BJ)": 1.3, "CCSD(T)": 1.45}, "agreement": "They agree on its sign, and span 0.17 eV (12% of ωB97M-V's).", "of_which_eV": {"zero-point": 0.02, "spin–orbit": 0.0}}, "anion's_vertical_detachment_energy": {"eV": {"ωB97M-V": 1.49, "PBE0-D3(BJ)": 1.39, "r²SCAN-D4": 1.36, "B2GP-PLYP-D3(BJ)": 1.38, "CCSD(T)": 1.54}, "agreement": "They agree on its sign, and span 0.18 eV (12% of ωB97M-V's).", "of_which_eV": {"spin–orbit": 0.0}}, "the_ion's_relaxation_from_the_neutral's_structure_in_ωB97M-V_eV": -0.09, "the_extra_electron's_orbital_in_the_relaxed_anion_in_ωB97M-V": {"percent_on": {"Zr 4d": 65, "Zr 5s": 33}, "rms_radius_Å": 1.9, "note": "One of the two states is a broken-symmetry singlet, which can make this orbital too local.", "without_that_electron_it_is_a": "doublet"}}, "breaking": {"a_threshold_is": "The least energy that an electron has to bring, for two parts at rest in their lowest forms. An ion can appear later than that, since no barrier or rate of breaking is calculated, and attachment happens only at the molecule's resonances, which aren't calculated either. A negative threshold means that the step gives out energy. To break a bond into neutrals or an ion pair, an electron usually has to excite the molecule first, which can take several eV more than the energy given. Only the breaks that are listed were calculated, and another, such as one within a ligand or the loss of H2 or HX, may need less.", "breaks": [{"parts": [{"species": "ZrCl2", "name": "zirconium dichloride", "spins": {"ZrCl2": "triplet", "ZrCl2⁺": "doublet", "ZrCl2⁻": "doublet"}, "in_ωB97M-V_eV": {"adiabatic ionisation energy": 7.2, "adiabatic electron affinity": 1.56}}, {"species": "Cl", "name": "chlorine atom", "spins": {"Cl": "doublet", "Cl⁺": "triplet", "Cl⁻": "singlet"}, "in_ωB97M-V_eV": {"adiabatic ionisation energy": 12.99, "adiabatic electron affinity": 3.59}}], "thresholds": [{"bond dissociation energy at 0 K": "ZrCl3 → ZrCl2 + Cl", "eV": {"ωB97M-V": 5.27, "PBE0-D3(BJ)": 5.21, "r²SCAN-D4": 5.29, "B2GP-PLYP-D3(BJ)": 5.29, "CCSD(T)": 5.28}, "agreement": "They agree on its sign, and span 0.08 eV (2% of ωB97M-V's).", "of_which_eV": {"zero-point": -0.04, "spin–orbit": -0.05}}, {"dissociative ionisation": "e⁻ + ZrCl3 → ZrCl2⁺ + Cl + 2 e⁻", "eV": {"ωB97M-V": 12.47, "PBE0-D3(BJ)": 12.44, "r²SCAN-D4": 12.49, "B2GP-PLYP-D3(BJ)": 12.52, "CCSD(T)": 12.54}, "agreement": "They agree on its sign, and span 0.10 eV (1% of ωB97M-V's).", "of_which_eV": {"zero-point": -0.03, "spin–orbit": -0.04}, "dissociation_energy_of_ZrCl3⁺_into_these_in_ωB97M-V_eV": 4.58}, {"dissociative ionisation": "e⁻ + ZrCl3 → ZrCl2 + Cl⁺ + 2 e⁻", "eV": {"ωB97M-V": 18.26, "PBE0-D3(BJ)": 18.19, "r²SCAN-D4": 18.32, "B2GP-PLYP-D3(BJ)": 18.17, "CCSD(T)": 18.18}, "agreement": "They agree on its sign, and span 0.15 eV (1% of ωB97M-V's).", "of_which_eV": {"zero-point": -0.04, "spin–orbit": -0.02}, "dissociation_energy_of_ZrCl3⁺_into_these_in_ωB97M-V_eV": 10.37}, {"dissociative attachment": "e⁻ + ZrCl3 → ZrCl2⁻ + Cl", "eV": {"ωB97M-V": 3.72, "PBE0-D3(BJ)": 3.95, "r²SCAN-D4": 3.96, "B2GP-PLYP-D3(BJ)": 3.82, "CCSD(T)": 3.7}, "agreement": "They agree on its sign, and span 0.26 eV (7% of ωB97M-V's).", "of_which_eV": {"zero-point": -0.05, "spin–orbit": -0.07}, "dissociation_energy_of_ZrCl3⁻_into_these_in_ωB97M-V_eV": 5.13}, {"dissociative attachment": "e⁻ + ZrCl3 → ZrCl2 + Cl⁻", "eV": {"ωB97M-V": 1.68, "PBE0-D3(BJ)": 1.69, "r²SCAN-D4": 1.72, "B2GP-PLYP-D3(BJ)": 1.78, "CCSD(T)": 1.76}, "agreement": "They agree on its sign, and span 0.10 eV (6% of ωB97M-V's).", "of_which_eV": {"zero-point": -0.04, "spin–orbit": -0.01}, "dissociation_energy_of_ZrCl3⁻_into_these_in_ωB97M-V_eV": 3.1}, {"ion pair": "e⁻ + ZrCl3 → ZrCl2⁺ + Cl⁻ + e⁻", "eV": {"ωB97M-V": 8.89, "PBE0-D3(BJ)": 8.92, "r²SCAN-D4": 8.92, "B2GP-PLYP-D3(BJ)": 9.01, "CCSD(T)": 9.02}, "agreement": "They agree on its sign, and span 0.13 eV (1% of ωB97M-V's).", "of_which_eV": {"zero-point": -0.03, "spin–orbit": 0.0}}]}], "notes": ["In ωB97M-V the lowest dissociative ionisation here is e⁻ + ZrCl3 → ZrCl2⁺ + Cl + 2 e⁻, at 12.47 eV. It's the lowest in the other methods too.", "In ωB97M-V the lowest dissociative attachment here is e⁻ + ZrCl3 → ZrCl2 + Cl⁻, at 1.68 eV. It's the lowest in the other methods too."]}, "structures": [{"species": "ZrCl3", "spin": "doublet", "⟨S²⟩_in_ωB97M-V": 0.75, "in_ωB97X-D3(BJ)": {"parts": [{"part": "Zr", "count": 1, "Hirshfeld_charge_e": 0.58, "Hirshfeld_spin": 0.96}, {"part": "Cl", "count": 3, "distances_Å": {"Zr–Cl": 2.33}, "Hirshfeld_charge_e": -0.19, "Hirshfeld_spin": 0.01}], "angles_degrees": {"Cl–Zr–Cl": [120]}, "zero_point_energy_eV": 0.091, "harmonic_wavenumbers_cm⁻¹": "58 90 91 369 434 434", "atoms_Å": "Zr 0.000 0.000 0.000; Cl 0.528 -2.265 0.124; Cl -2.109 0.667 -0.729; Cl 1.581 1.603 0.599"}}, {"species": "ZrCl3⁺", "spin": "singlet", "starts_relaxed": {"by the learned potential": 22, "by DFT": 7}, "in_ωB97X-D3(BJ)": {"parts": [{"part": "Zr", "count": 1, "Hirshfeld_charge_e": 1.05}, {"part": "Cl", "count": 3, "distances_Å": {"Zr–Cl": 2.249}, "Hirshfeld_charge_e": -0.02}], "angles_degrees": {"Cl–Zr–Cl": [110]}, "zero_point_energy_eV": 0.109, "harmonic_wavenumbers_cm⁻¹": "88 114 115 460 494 494", "atoms_Å": "Zr 0.000 0.000 0.000; Cl 0.779 -1.948 -0.810; Cl -1.759 0.703 -1.212; Cl 1.623 1.556 -0.007"}}, {"species": "ZrCl3⁻", "spin": "singlet", "⟨S²⟩_in_ωB97M-V": 0.14, "spins_relaxed": ["singlet", "triplet"], "electronic_energies_of_other_low_spins_over_this_one_eV": {"triplet": {"ωB97M-V": 0.11, "PBE0-D3(BJ)": -0.02, "r²SCAN-D4": 0.0, "B2GP-PLYP-D3(BJ)": 0.08}}, "starts_relaxed": {"by the learned potential": 36, "by DFT": 14}, "in_ωB97X-D3(BJ)": {"parts": [{"part": "Zr", "count": 1, "Hirshfeld_charge_e": 0.01, "Hirshfeld_spin": 0.0}, {"part": "Cl", "count": 3, "distances_Å": {"Zr–Cl": 2.4}, "Hirshfeld_charge_e": -0.34, "Hirshfeld_spin": 0.0}], "angles_degrees": {"Cl–Zr–Cl": [118, 120, 122]}, "zero_point_energy_eV": 0.07, "harmonic_wavenumbers_cm⁻¹": "14i 69 80 290 332 360", "atoms_Å": "Zr 0.000 0.000 0.000; Cl 0.616 -2.318 0.067; Cl -2.180 0.718 -0.691; Cl 1.645 1.621 0.662"}}], "notes_on_the_results": {"doubts": ["The methods disagree on the spin of ZrCl3⁻: the triplet is lower in PBE0-D3(BJ), by up to 0.02 eV. The relaxed ZrCl3⁻ is taken as the singlet in every method.", "In the reference determinant of B2GP-PLYP-D3(BJ), ZrCl3⁻ is a mixture of spins (⟨S²⟩ is 0.62, against 0.00 for a pure singlet), which makes B2GP-PLYP-D3(BJ) less sure."]}, "run_times": ["ωB97X-D3(BJ) relaxations of a neutral species, with its vibrations, and its single points in four functionals and with spin–orbit coupling, and its ions at that structure, its Hartree–Fock orbitals and its dipole in small fields, in PySCF, 3 runs (1 to 4 atoms): 20 to 479 s each on 4 vCPUs (AMD EPYC).", "CCSD(T) in a quadruple-zeta basis, in PySCF, 6 runs (4 atoms): 79 to 512 s each on 16 vCPUs (AMD EPYC, Intel Xeon).", "search over the ions' shapes, conformers and spins, with the learned potential OrbMol-v2, 2 runs (3 to 4 atoms): 17 to 20 s each on 4 vCPUs (AMD EPYC).", "ωB97X-D3(BJ) relaxations of a cation, with its vibrations, and its single points in four functionals and with spin–orbit coupling, in PySCF, 3 runs (1 to 4 atoms): 14 to 255 s each on 4 vCPUs (AMD EPYC).", "ωB97X-D3(BJ) relaxations of an anion, with its vibrations, and its single points in four functionals and with spin–orbit coupling, in PySCF, 3 runs (1 to 4 atoms): 13 to 1,141 s each on 4 vCPUs (AMD EPYC).", "CCSD(T) in a quadruple-zeta basis, in PySCF, 3 runs (3 atoms): 173 to 997 s each on 8 vCPUs (AMD EPYC).", "CCSD(T) in a quadruple-zeta basis, in PySCF, 3 runs (1 atoms): 6 to 10 s each on 4 vCPUs (AMD EPYC).", "a repeat of two charges' ωB97M-V single points, for the orbital between them, in PySCF (4 atoms): 57 s on 4 vCPUs (Intel Xeon)."]}